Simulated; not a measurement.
{"formula": "Ni2CuIn", "space_group": "I4/mmm", "property": "electric field gradients and quadrupole couplings", "method": {"name": "r²SCAN", "program": "our DFT code", "known_error": "In our tests on 74 crystals, 83 quadrupole couplings of various elements lay typically 10% from the measured ones, and within 25% four times in five, though small ones can be far off."}, "notes": ["The gradients are for atoms at rest. Vzz is the tensor's principal value of largest size. A coupling is the size of eQVzz/h, for the isotope's tabulated quadrupole moment Q (Stone, IAEA, INDC(NDS)-0833, 2021).", "Spin–orbit coupling is left out, which can move the gradients at and beside In. In our tests it moved some heavy elements' by next to nothing, and Bi's in Bi₂Se₃ by over half.", "The gradient at Ni is less sure than the known error says. In our repeats of gradients over 0.3 × 10²¹ V/m² that passed our other checks, our DFT code's and VASP's sizes differed by over a quarter at 17 of 48 sites of Ni and 12 of 44 of Ir, against 4% of all others."], "caution": "Some of these results are doubtful; see the notes after them.", "values": {"sites": {"Ni": {"Vzz_1e21_V_per_m2": 1.91, "asymmetry": 0.0, "isotope": "61Ni", "quadrupole_coupling_size_MHz": 7.47, "highest_NQR_line_MHz": 3.74}, "Cu": {"Vzz_1e21_V_per_m2": -1.75, "asymmetry": 0.0, "Vzz_axis": "along c", "isotope": "63Cu", "quadrupole_coupling_size_MHz": 9.33, "highest_NQR_line_MHz": 4.67}, "In": {"Vzz_1e21_V_per_m2": -2.73, "asymmetry": 0.0, "isotope": "115In", "quadrupole_coupling_size_MHz": 51.0, "highest_NQR_line_MHz": 8.5}}}, "structure": {"cell": {"a": 3.874, "c": 6.878}, "sites": [["Ni", "4d", 0, 0.5, 0.25], ["Cu", "2a", 0, 0, 0], ["In", "2b", 0, 0, 0.5]], "relaxed_in": "r²SCAN", "starting_structure": "a calculated one from the Alexandria database"}, "ground_state": {"method": "r²SCAN", "program": "our DFT code", "energy_above_hull_meV_per_atom": 46, "magnetic_order": "none"}, "notes_on_the_results": {"notes": ["By Löwdin's projections, Cu's d orbitals hold 9.75 electrons, and dxy + dx²−y² − (dxz + dyz)/2 − dz² is −0.01, with z along the axis of Vzz. These counts move charge from anions to cations, so they compare only between sites with like neighbours, and to about 0.03 electron. A positive imbalance makes Vzz more positive, but uneven p orbitals, which aren't counted, often outweigh it.", "At Ni and In, a coarser mesh of k-points may change the gradient by up to a quarter, or by 0.04 × 10²¹ V/m² where it is small.", "The remaining notes are on the crystal's structure and ground state.", "Learned potentials relaxed some other structures of this formula and put them higher, and DFT didn't calculate them, so one may still be lower."]}, "run_times": {"this_property": ["Our DFT code, r²SCAN single point with electric field gradients (4 atoms, 21,296 k-points): 29 s on 16 vCPUs (AMD EPYC).", "Our DFT code, r²SCAN single point with electric field gradients (4 atoms, 7,776 k-points): 34 s on 4 vCPUs (AMD EPYC).", "Our DFT code, r²SCAN single point (4 atoms, 4,500 k-points): 27 s on 4 vCPUs (AMD EPYC).", "Together these used 12 vCPU-minutes."]}}